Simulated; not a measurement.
{"formula": "LiScS2", "space_group": "R-3m", "property": "refractive index and optical absorption", "method": {"name": "r²SCAN by independent particles, moved to HSE06's gap, without excitons, local fields, phonons or spin–orbit coupling", "program": "dft", "known_error": "In our tests on 54 crystals with direct gaps over 1.2 eV, it missed the refractive index measured below the gap by 3% on average, while Abbe numbers were about a quarter too high, and absorption near the edge was often only half the measured."}, "notes": ["The onsets share the error of HSE06's gap. In our tests on 150 semiconductors to which it gave 1 to 4 eV, HSE06 missed the measured gap by 0.3 eV on average, and was up to about 1 eV too narrow in ionic ones.", "The remaining notes are on the crystal's structure and ground state.", "The gap in r²SCAN is typically 20 to 30% too narrow, by our tests."], "caution": "Some of these results are doubtful; see the notes after them.", "structure": {"cell": {"a": 3.691, "c": 18.228}, "sites": [["Li", "3a", 0, 0, 0], ["Sc", "3b", 0, 0, 0.5], ["S", "6c", 0, 0, 0.2466]], "relaxed_in": "r²SCAN", "starting_structure": "a calculated one from the Materials Project"}, "values": {"refractive_index_at_long_wavelengths": 2.43, "electronic_permittivity": 5.91, "refractive_index_at_589_nm": 2.58, "refractive_index_at_589_nm_by_polarisation": {"across c": 2.64, "along c": 2.45}, "birefringence_at_long_wavelengths": 0.144, "birefringence_at_589_nm": 0.192, "abbe_number": null, "onset_of_direct_absorption_at_1_per_μm_eV": 3.64, "onset_above_band_gap_eV": 1.13, "onset_of_direct_absorption_at_10_per_μm_eV": 3.74, "direct_absorption_at_589_nm_per_μm": 0, "efficiency_of_an_ideal_solar_cell_0.5_μm_thick_by_direct_absorption_percent": 0.5}, "ground_state": {"method": "r²SCAN", "program": "dft", "energy_above_hull_meV_per_atom": 0, "magnetic_order": "none"}, "notes_on_the_results": {"notes": ["Every transition is moved up by 0.85 eV, which makes the least direct gap 3.64 eV, as in HSE06. The band gap in HSE06 is 2.52 eV, and without phonons nothing is absorbed between the two.", "The transition across r²SCAN's least direct gap, at Γ, is allowed: its Kane energy 2|p|²/m is 2.19 eV, as a mean over polarisations (3.2 across c and 0.16 along c). Several states lie at each end, and the Kane energy is summed over those at one end.", "Some polarisation reaches 1 per μm at 3.64 eV, and at 3.76 eV all of them do, a spread of 0.12 eV. By axis, it is first reached at 3.64 eV across c and 3.76 eV along c.", "Up to 11 eV, the mean ε₂, smoothed, has peaks of 13 at 4.2 eV, 10 at 6.1 eV and 6.5 at 9.4 eV.", "The mean index rises by 0.1246 from 656 to 486 nm, for an Abbe number of 12.7, which doesn't count, since with phonons the crystal would absorb some of that light across its indirect gap.", "Sunlight (AM1.5G) offers 6.0 mA/cm² above the band gap of 2.52 eV, of which a film 500 nm thick on a mirror, with no reflection at its front, absorbs 0.2 by direct transitions. With only the radiative loss of a perfect absorber with that gap, a film's efficiency would be 0.5%. With so indirect a gap a real film also absorbs with a phonon's help, as silicon does, and could be far more efficient."]}, "run_times": {"this_property": ["HSE06 single point with band energies (4 atoms, 108 k-points, bands at 2 k-points): 7 s on 16 vCPUs (AMD EPYC).", "r²SCAN single point with independent-particle optics, 2 runs (4 atoms, 256 k-points): 4 s (1 k-point for the optics, 13 empty bands) and 29 s (21 empty bands) on 4 vCPUs (AMD EPYC).", "Together these used 4.1 vCPU-minutes."]}}